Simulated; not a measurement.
{"series": "Ions by the loss of X from Ti(SMe2)X4, in the gas", "what_changes": "the ligand X", "about": "These values are gathered from the members' own records, and the series may have further members that aren't given here. A pair of members is compared in the methods that have both. The methods disagree on it if two put it in opposite orders, each by more than any stated margin, and it's otherwise too close to tell if one is within that margin. Signs are counted likewise. A percentage is null where the mean size is within the margin. Agreement between methods doesn't show that they're right.", "quantities": [{"quantity": "the threshold at 0 K of dissociative attachment, with the electron on what is lost, in eV", "methods_and_checks": ["A threshold is the least energy that an electron has to bring for the parts at rest, with no barrier or resonance calculated, and a negative one means that the step gives out energy. Single points in PySCF, in a triple-zeta basis with diffuse functions (quadruple zeta for CCSD(T)), on ωB97X-D3(BJ) structures, with a shared spin–orbit shift and, unless the value is vertical, zero-point energy. A member may never have been made. Each ion has the lowest form that any start reached. Other isomers weren't searched for, and may lie lower. Thresholds of attachment aren't checked against measurements."], "members": [{"member": "e⁻ + TiF4(SMe2) → TiF3(SMe2) + F⁻ (X = F)", "ωB97M-V": 1.94, "PBE0-D3(BJ)": 2.08, "r²SCAN-D4": 2.55, "B2GP-PLYP-D3(BJ)": 2.07}, {"member": "e⁻ + TiCl4(SMe2) → TiCl3(SMe2) + Cl⁻ (X = Cl)", "ωB97M-V": -0.58, "PBE0-D3(BJ)": -0.31, "r²SCAN-D4": 0.03, "B2GP-PLYP-D3(BJ)": -0.07}, {"member": "e⁻ + Ti(OMe)4(SMe2) → Ti(OMe)3(SMe2) + OCH3⁻ (X = OMe, methoxo)", "ωB97M-V": 2.29, "PBE0-D3(BJ)": 2.37, "r²SCAN-D4": 2.68, "B2GP-PLYP-D3(BJ)": 2.62}], "agreement": {"margin": 0.05, "all methods": {"on_each_member's_sign": {"agree": 2, "disagree": 0, "too_close_to_tell": 1}, "on_each_pair's_order": {"agree": 3, "disagree": 0}}, "PBE0-D3(BJ) against ωB97M-V": {"on_each_member's_sign": {"agree": 3, "disagree": 0}, "on_each_pair's_order": {"agree": 3, "disagree": 0}, "mean_difference": 0.163, "mean_absolute_difference_as_percent_of_the_mean_size": 10.2, "mean_absolute_difference_in_changes_between_members_as_percent_of_their_mean_size": 6.6}, "r²SCAN-D4 against ωB97M-V": {"on_each_member's_sign": {"agree": 2, "disagree": 0, "too_close_to_tell": 1}, "on_each_pair's_order": {"agree": 3, "disagree": 0}, "mean_difference": 0.537, "mean_absolute_difference_as_percent_of_the_mean_size": 33.5, "mean_absolute_difference_in_changes_between_members_as_percent_of_their_mean_size": 7.7}, "B2GP-PLYP-D3(BJ) against ωB97M-V": {"on_each_member's_sign": {"agree": 3, "disagree": 0}, "on_each_pair's_order": {"agree": 3, "disagree": 0}, "mean_difference": 0.323, "mean_absolute_difference_as_percent_of_the_mean_size": 20.2, "mean_absolute_difference_in_changes_between_members_as_percent_of_their_mean_size": 13.2}}}, {"quantity": "the threshold at 0 K of dissociative ionisation, in eV", "methods_and_checks": ["A threshold is the least energy that an electron has to bring for the parts at rest, with no barrier or resonance calculated, and a negative one means that the step gives out energy. Single points in PySCF, in a triple-zeta basis with diffuse functions (quadruple zeta for CCSD(T)), on ωB97X-D3(BJ) structures, with a shared spin–orbit shift and, unless the value is vertical, zero-point energy. A member may never have been made. Each ion has the lowest form that any start reached. Other isomers weren't searched for, and may lie lower. The check that follows covers only the members that are marked as within it. On 16 measured thresholds of dissociative ionisation (of halomethanes, three hydrides and three carbonyls), ωB97M-V is off by a mean of 0.25 eV (2.1%), which passes the limit of 3% that was set beforehand, as do its trends."], "members": [{"member": "e⁻ + TiF4(SMe2) → TiF3(SMe2)⁺ + F + 2 e⁻ (X = F)", "ωB97M-V": 12.39, "PBE0-D3(BJ)": 12.21, "r²SCAN-D4": 12.37, "B2GP-PLYP-D3(BJ)": 12.33}, {"member": "e⁻ + TiCl4(SMe2) → TiCl3(SMe2)⁺ + Cl + 2 e⁻ (X = Cl)", "ωB97M-V": 10.45, "PBE0-D3(BJ)": 10.41, "r²SCAN-D4": 10.45, "B2GP-PLYP-D3(BJ)": 10.39}, {"member": "e⁻ + Ti(OMe)4(SMe2) → Ti(OMe)3(SMe2)⁺ + OCH3 + 2 e⁻ (X = OMe, methoxo)", "ωB97M-V": 8.87, "PBE0-D3(BJ)": 8.65, "r²SCAN-D4": 8.7, "B2GP-PLYP-D3(BJ)": 8.78}], "agreement": {"margin": 0.05, "all methods": {"on_each_member's_sign": {"agree": 3, "disagree": 0}, "on_each_pair's_order": {"agree": 3, "disagree": 0}}, "PBE0-D3(BJ) against ωB97M-V": {"on_each_member's_sign": {"agree": 3, "disagree": 0}, "on_each_pair's_order": {"agree": 3, "disagree": 0}, "mean_difference": -0.147, "mean_absolute_difference_as_percent_of_the_mean_size": 1.4, "mean_absolute_difference_in_changes_between_members_as_percent_of_their_mean_size": 5.1}, "r²SCAN-D4 against ωB97M-V": {"on_each_member's_sign": {"agree": 3, "disagree": 0}, "on_each_pair's_order": {"agree": 3, "disagree": 0}, "mean_difference": -0.0633, "mean_absolute_difference_as_percent_of_the_mean_size": 0.6, "mean_absolute_difference_in_changes_between_members_as_percent_of_their_mean_size": 4.8}, "B2GP-PLYP-D3(BJ) against ωB97M-V": {"on_each_member's_sign": {"agree": 3, "disagree": 0}, "on_each_pair's_order": {"agree": 3, "disagree": 0}, "mean_difference": -0.07, "mean_absolute_difference_as_percent_of_the_mean_size": 0.7, "mean_absolute_difference_in_changes_between_members_as_percent_of_their_mean_size": 0.9}}}, {"quantity": "the threshold at 0 K of dissociative attachment, with the electron on what remains, in eV", "methods_and_checks": ["A threshold is the least energy that an electron has to bring for the parts at rest, with no barrier or resonance calculated, and a negative one means that the step gives out energy. Single points in PySCF, in a triple-zeta basis with diffuse functions (quadruple zeta for CCSD(T)), on ωB97X-D3(BJ) structures, with a shared spin–orbit shift and, unless the value is vertical, zero-point energy. A member may never have been made. Each ion has the lowest form that any start reached. Other isomers weren't searched for, and may lie lower. Thresholds of attachment aren't checked against measurements."], "members": [{"member": "e⁻ + TiF4(SMe2) → TiF3(SMe2)⁻ (rearranged) + F (X = F)", "note": "TiF3(SMe2)⁻ has 1 stretched or broken C–S bond (3.85 Å) and 1 new Ti–C contact at a bonding distance (2.10 Å). So this value isn't comparable with an intact ion's. That form came from a start with a ligand already split, which anions with most other ligands didn't have.", "ωB97M-V": 2.98, "PBE0-D3(BJ)": 2.99, "r²SCAN-D4": 3.06, "B2GP-PLYP-D3(BJ)": 2.94}, {"member": "e⁻ + TiCl4(SMe2) → TiCl3(SMe2)⁻ (rearranged) + Cl (X = Cl)", "note": "TiCl3(SMe2)⁻ has 1 stretched or broken C–S bond (3.75 Å) and 1 new Ti–C contact at a bonding distance (2.08 Å). So this value isn't comparable with an intact ion's. That form came from a start with a ligand already split, which anions with most other ligands didn't have.", "ωB97M-V": 0.88, "PBE0-D3(BJ)": 1.04, "r²SCAN-D4": 1.04, "B2GP-PLYP-D3(BJ)": 0.99}, {"member": "e⁻ + Ti(OMe)4(SMe2) → Ti(OMe)3(SMe2)⁻ (rearranged) + OCH3 (X = OMe, methoxo)", "note": "Ti(OMe)3(SMe2)⁻ has 1 stretched or broken C–S bond (4.00 Å) and 1 new Ti–C contact at a bonding distance (2.14 Å). So this value isn't comparable with an intact ion's. That form came from a start with a ligand already split, which anions with most other ligands didn't have.", "ωB97M-V": 1.72, "PBE0-D3(BJ)": 1.71, "r²SCAN-D4": 1.6, "B2GP-PLYP-D3(BJ)": 1.85}], "agreement": {"margin": 0.05, "all methods": {"on_each_member's_sign": {"agree": 3, "disagree": 0}, "on_each_pair's_order": {"agree": 3, "disagree": 0}}, "PBE0-D3(BJ) against ωB97M-V": {"on_each_member's_sign": {"agree": 3, "disagree": 0}, "on_each_pair's_order": {"agree": 3, "disagree": 0}, "mean_difference": 0.0533, "mean_absolute_difference_as_percent_of_the_mean_size": 3.2, "mean_absolute_difference_in_changes_between_members_as_percent_of_their_mean_size": 8.1}, "r²SCAN-D4 against ωB97M-V": {"on_each_member's_sign": {"agree": 3, "disagree": 0}, "on_each_pair's_order": {"agree": 3, "disagree": 0}, "mean_difference": 0.04, "mean_absolute_difference_as_percent_of_the_mean_size": 6.5, "mean_absolute_difference_in_changes_between_members_as_percent_of_their_mean_size": 13.3}, "B2GP-PLYP-D3(BJ) against ωB97M-V": {"on_each_member's_sign": {"agree": 3, "disagree": 0}, "on_each_pair's_order": {"agree": 3, "disagree": 0}, "mean_difference": 0.0667, "mean_absolute_difference_as_percent_of_the_mean_size": 5.0, "mean_absolute_difference_in_changes_between_members_as_percent_of_their_mean_size": 8.1}}}]}